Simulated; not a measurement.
{"material": "amorphous Hf₈₀La₂₀ oxide", "nominal_atomic_percent": {"Hf": 27.59, "La": 6.9, "O": 65.52}, "how_its_cells_were_made": "The learned potential PET-MAD-S 1.6 cooled 6 melts of about 100 atoms (starting temperature 4400 K) at 96 to 98 K/ps, with its pressure corrected to DFT's, to 45% of their starting temperature, and then to 300 K in a few ps. VASP, in r²SCAN+rVV10 without spin, then relaxed each glass's atoms and volume at 0 K. Springs kept the hot anions from pairing. So fast a quench leaves more disorder than a real glass has, and the composition may really crystallise or unmix.", "cell": "Number 3 of 6. One cell's values scatter about the glass's.", "atoms_in_the_cell": {"Hf": 28, "La": 6, "O": 65}, "structure": {"method": "A learned potential's quench, last relaxed in r²SCAN+rVV10 by our DFT code.", "cubic_cell_side_angstrom": 10.782, "positions_angstrom": {"Hf": [[8.97, 10.1, 2.83], [6.19, 0.49, 1.17], [9.88, 7.97, 5.96], [8.67, 1.15, 9.99], [5.94, 8.83, 3.4], [2.93, 2.96, 6.2], [9.71, 6.06, 9.16], [1.0, 0.89, 0.5], [10.33, 0.61, 7.25], [7.16, 4.89, 0.05], [9.19, 2.61, 2.16], [6.52, 2.81, 4.65], [3.93, 3.1, 10.46], [0.51, 3.08, 8.89], [4.09, 8.31, 6.62], [6.68, 7.47, 8.5], [4.39, 6.81, 0.42], [6.99, 10.21, 6.26], [0.74, 7.95, 1.24], [3.92, 1.76, 3.01], [4.04, 5.36, 8.29], [2.33, 7.17, 3.88], [8.23, 8.31, 0.25], [1.23, 5.71, 6.82], [7.08, 6.04, 5.51], [4.59, 10.72, 9.18], [3.35, 9.72, 1.29], [4.55, 4.96, 3.13]], "La": [[6.65, 2.94, 8.06], [1.35, 9.02, 8.97], [9.98, 3.46, 5.43], [9.05, 6.04, 2.84], [1.28, 10.56, 4.38], [1.38, 4.59, 1.28]], "O": [[2.9, 1.39, 4.82], [4.73, 10.53, 2.68], [0.76, 9.76, 0.52], [10.36, 1.18, 5.37], [9.41, 2.28, 8.27], [8.56, 7.94, 9.1], [2.78, 8.71, 5.19], [4.38, 3.31, 4.4], [4.66, 7.14, 9.14], [9.55, 8.34, 1.85], [7.69, 5.54, 8.77], [4.65, 8.05, 2.09], [10.2, 2.21, 0.31], [2.35, 0.7, 2.09], [0.81, 6.9, 5.23], [4.61, 1.65, 0.79], [1.26, 2.09, 7.18], [5.42, 9.13, 5.33], [2.71, 8.02, 0.24], [10.54, 3.85, 2.98], [4.31, 1.9, 8.83], [2.81, 6.82, 7.36], [0.26, 9.58, 6.79], [2.0, 8.81, 2.7], [8.76, 6.23, 0.37], [6.44, 4.82, 3.99], [3.36, 9.69, 7.86], [7.18, 9.43, 1.81], [8.97, 10.09, 10.58], [2.81, 10.72, 10.29], [7.87, 8.01, 6.48], [8.07, 1.06, 1.41], [9.11, 6.05, 5.25], [6.29, 1.35, 6.11], [0.3, 0.64, 9.24], [5.62, 6.57, 6.91], [7.51, 10.2, 4.26], [3.41, 3.48, 1.99], [3.06, 6.06, 2.17], [0.01, 4.62, 10.1], [6.48, 7.29, 10.66], [1.94, 2.65, 10.43], [8.07, 4.19, 1.76], [8.38, 2.45, 4.0], [10.71, 7.12, 7.67], [4.59, 3.92, 6.95], [0.25, 7.25, 10.26], [0.6, 6.47, 2.59], [7.09, 7.26, 3.81], [7.72, 3.08, 10.21], [10.46, 4.6, 7.59], [7.5, 4.03, 6.12], [5.96, 1.88, 2.93], [10.44, 0.66, 2.49], [8.45, 10.77, 7.5], [3.26, 5.17, 10.35], [5.89, 9.37, 7.91], [4.02, 6.31, 4.56], [9.99, 9.11, 4.29], [1.69, 4.28, 5.4], [5.53, 5.26, 1.32], [5.43, 4.31, 9.56], [5.07, 9.77, 0.12], [6.62, 0.74, 9.84], [2.27, 4.29, 8.04]]}}, "density": {"method": "The volume that VASP's r²SCAN+rVV10 gave after the learned potential's quench.", "known_error": "It was 4% from the measured density (root mean square) in 45 oxide glasses and dense films.", "g_per_cm3": 9.1}, "thermal_conductivity": {"method": "Calculated by the harmonic theory of Allen and Feldman, in r²SCAN+rVV10 without spin, by our plane-wave PAW DFT code. That relaxed the cell's atoms again at its volume, to 0.003 eV/Å, and found its force constants by perturbation theory, at 500 eV and Γ. They were interpolated to 4×4×4 wavevectors, with the long-ranged forces of the Born charges. A mode's diffusivity sums its couplings to the others by the heat flux, and we gave that sum's delta function a Gaussian's standard deviation of 1.1 meV, which is four spacings of the lower half of the modes. The modes have Bose–Einstein statistics, and the structure is frozen at every temperature. Anharmonicity, the long free paths of sound waves, any electrons' heat and a film's interfaces are left out.", "known_error": "It usually reads low, and it failed its check on films. For about 55 bulk oxide glasses at room temperature, it gave a median 0.8 of the measured value, and 0.65 to 1.1 for eight in ten. About a quarter of those were measured as diffusivities, which we multiplied by our own heat capacities. For 19 oxide and nitride films the median was 0.8 too, but that range was 0.5 to 1.6, and it predicted the changes between one laboratory's films no better than assuming none. In–Zn and In–Ga–Zn oxides read 0.45 to 0.75, and no oxide of Hf or Zr could be checked. Other temperatures are nearly unchecked, and the cold values can be much lower still, as Si₃N₄'s was at 100 K.", "at_300_k_w_per_m_k": 0.848, "along_x_y_and_z_at_300_k_w_per_m_k": [0.839, 0.863, 0.841], "by_temperature_w_per_m_k": {"100 K": 0.435, "150 K": 0.59, "200 K": 0.706, "250 K": 0.789, "300 K": 0.848, "400 K": 0.92, "500 K": 0.959, "600 K": 0.982}}, "dielectric_response": {"method": "Perturbation theory in r²SCAN+rVV10 by our DFT code, on a shifted 2×2×2 mesh, with the ions' part from the harmonic modes at Γ. One soft mode can dominate that part in a cell.", "known_error": "These weren't themselves checked against measurements. In 356 oxide cells both constants were a median 2% above those of a method in VASP, whose static constant erred by about 25% against measured oxides. That one was 1.6 to 1.8 times too high for five of nine films with much La or Zr, and only 0.4 to 0.6 of the four highest measured constants, those of Nb₂O₅, SrTa₂O₆, LaLuO₃ and a bismuth borate.", "electronic_dielectric_constant": 4.44, "static_dielectric_constant": 22.7, "mean_born_charges_e": {"Hf": 4.94, "La": 4.29, "O": -2.52}}, "run_times": ["r²SCAN+rVV10 relaxation, perturbation theory with a field and Allen–Feldman sums in our DFT code (99 atoms): 920 s on 16 vCPUs (AMD EPYC)."]}